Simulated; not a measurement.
{"formula": "Sr3GeO5", "space_group": "P4/ncc", "property": "point defect", "of": {"defect": "La on Sr's site", "site": ["Sr", "4c", 0.25, 0.25, 0.0114]}, "method": {"name": "HSE06 supercell at one k-point, with the atoms held where r²SCAN left them after a search in PBEsol, and corrected for its size", "program": "VASP 6.6.1, with our DFT code for the band gap and the permittivities, and pydefect 0.10.1 for the correction"}, "notes": ["Charges from +1 to −1 were calculated, in a supercell of 72 atoms whose images lie 10.0 Å apart. There, at one mean-value k-point, away from Γ, VASP relaxed twelve defect structures with PBEsol, and then, with r²SCAN, the best at each charge that the defect held. A relaxation stops, often at its first step in the second functional, once it is predicted to gain under 4 meV more in the first or 8 meV in the second, and that gain is counted. One that runs out of steps may have up to 50 meV left. The size correction (after Kumagai and Oba) uses a static permittivity of 11.0 to 14.0 by axis. Of two sites it is on the one that is lowest at a charge of +1, by 0.04 eV in PBEsol. Its other charges were started only there, and on another site its levels may differ.", "This La has its usual valence at a charge of +1, so at −1 the last electrons may be trapped on the host's atoms beside it. Only the nearest neighbours are listed, so longer bonds may be left out.", "The remaining notes are on the crystal's structure and ground state.", "The gap in r²SCAN is typically 20 to 30% too narrow, by our tests."], "caution": "Some of these results are doubtful; see the notes after them.", "values": {"host_band_gap_eV": 4.62, "stable_charges": null, "transition_levels": [{"charges": "+1/-1", "above_valence_band_eV": null, "below_conduction_band_eV": null}]}, "structure": {"origin_choice": 2, "cell": {"a": 7.074, "c": 11.116}, "sites": [["Sr", "4c", 0.25, 0.25, 0.0114], ["Sr", "8f", 0.0558, 0.9442, 0.25], ["Ge", "4b", 0.75, 0.25, 0], ["O", "4c", 0.25, 0.25, 0.2921], ["O", "16g", 0.0755, 0.663, 0.4023]], "relaxed_in": "r²SCAN", "starting_structure": "a calculated one from the Alexandria database"}, "ground_state": {"method": "r²SCAN", "program": "our DFT code", "energy_above_hull_meV_per_atom": 6, "magnetic_order": "none"}, "notes_on_the_results": {"notes": ["VASP then ran HSE06 on three of the defect's structures and on the perfect cell, with the atoms held. Those are the states that were stable in r²SCAN or might become so, with any other spin that lay lowest in PBEsol but that neither of the two could hold, and the hybrid hasn't tested any other charge. The valence-band top is the perfect cell's highest level, moved by r²SCAN's step from its k-point to the true top, and the gap of 4.6 eV is HSE06's by our DFT code.", "As the Fermi level rises through the gap, the defect's charge seems to go from +1 to −1. (+1/−1) isn't settled: at a charge of 0, the study in r²SCAN, with self-interaction taken out, traps its electron, and the hybrid binds it less than that study does, and by under 0.6 eV if at all, on a structure from that study. Whatever that state's energy, the charges +1 and −1 cross 4.10 eV above the valence-band top and 0.52 eV below the conduction-band bottom, so the donor level is at least that deep. The charge of −1 may not be stable at all, since the state at a charge of 0 may lie lower.", "Counting from the valence-band top, the study from r²SCAN's energies, in the same gap, has (+1/0) at 3.77 eV; (0/−1) unsettled at 4.30 eV. That study's energy at a charge of 0 isn't plain r²SCAN's, whose self-interaction tends to spread a carrier. The trapped electron's energy is taken from its orbital, as calculated in the same structure without that carrier. Not all of that study's levels are settled.", "At a charge of +1, it has 5 O at 2.23 to 2.49 Å, where Sr had 5 O at 2.44 to 2.57 Å. At a charge of −1, it has 6 O at 2.22 to 2.69 Å, where Sr had 5 O at 2.44 to 2.57 Å, and one O atom has moved 0.8 Å off its site.", "With self-interaction taken out, the study in r²SCAN traps an electron 0.85 eV from the conduction-band bottom, at a charge of 0. Methods can differ by half an eV or more on such a carrier, even on one structure.", "Where La has a partly filled d or f shell, its levels are less sure, since its structures and spins come from semilocal functionals, and a hybrid too can misplace such a shell. At a charge of −1 the extra electrons spread widely from each of the search's usual starting structures that settled in PBEsol, whose conduction band lies too low. So four distorted starting structures were relaxed again at a k-point where that band lies 0.88 eV higher. The lowest structure that kept those electrons localised was relaxed in r²SCAN at the usual k-point, and kept them there too.", "These further numbers aren't settled. A state at a charge of 0 isn't counted, since a carrier is bound less than in r²SCAN with its self-interaction taken out. If it is counted, then by HSE06's own states, at +1, 0 and −1, the metastable (+1/0) lies 0.12 eV below the conduction-band bottom.", "HSE06 often makes so wide a gap too narrow, by a few tenths of an eV or, in the widest, by over 2 eV, so levels may lie further from one edge or both than is given, and one just inside the true gap may be missed."], "on_the_method": {"known_error": "Twenty donors' levels were 0.13 eV from measured ones on average, but the eight deeper than 0.1 eV were 0.3 off and the worst 1.2."}}, "run_times": {"this_property": ["Our DFT code, r²SCAN single point (36 atoms, 16 k-points): 12 s on 4 vCPUs (Intel Xeon).", "Our DFT code, HSE06 single point with band energies (36 atoms, 18 k-points, bands at 1 k-point): 2.5 min on 16 vCPUs (Intel Xeon).", "Our DFT code, r²SCAN single point with band energies (36 atoms, 32 k-points, bands at 4 k-points): 21 s on 4 vCPUs (Intel Xeon).", "Our DFT code, r²SCAN DFPT Γ-point phonons, permittivity and Born charges with their ground state (36 atoms, 16 k-points, further k-points of its own for the field's response): 1.8 min on 16 vCPUs (AMD EPYC).", "pydefect, finite-size charge corrections, 21 runs: 2 to 6 s each on 4 vCPUs, summing to 64 s.", "Its runs, timed or not, include those on the perfect crystal, and the semilocal search for the defect's structures."]}}